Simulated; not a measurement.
{"formula": "DyTaO4", "space_group": "P2/c", "property": "electric field gradients and quadrupole couplings", "method": {"name": "r²SCAN", "program": "our DFT code", "known_error": "In our tests on 74 crystals, 83 quadrupole couplings of various elements lay typically 10% from the measured ones, and within 25% four times in five, though small ones can be far off."}, "notes": ["The gradients are for atoms at rest. Vzz is the tensor's principal value of largest size. A coupling is the size of eQVzz/h, for the isotope's tabulated quadrupole moment Q (Stone, IAEA, INDC(NDS)-0833, 2021). A site's number counts its element's sites in the structure's order.", "Spin–orbit coupling is left out, which can move the gradients at and beside Ta. In our tests it moved some heavy elements' by next to nothing, and Bi's in Bi₂Se₃ by over half.", "Any hyperfine field from the 4f moments of Dy is left out.", "The remaining notes are on the crystal's structure and ground state.", "Dy is calculated as trivalent, with its 4f electrons held in the core, so their moment and levels are left out. Its PAW file is pslibrary's, regenerated with an added f projector that was set by agreement with VASP.", "The gap in r²SCAN is usually too narrow, but the 4f levels that are left out, above all Pr's and Tb's, can really lie inside a wide gap, and make the real one narrower still.", "The ground state's values with spin–orbit coupling are our DFT code's without it, plus the changes that VASP finds in r²SCAN, since our DFT code can't add it with our PAW files that hold 4f electrons in the core."], "caution": "Some of these results are doubtful; see the notes after them.", "values": {"sites": {"Dy": {"Vzz_1e21_V_per_m2": null}, "Ta": {"Vzz_1e21_V_per_m2": -30.0, "asymmetry": 0.22, "isotope": "181Ta", "quadrupole_coupling_size_MHz": 2297, "highest_NQR_line_MHz": 490}, "O1": {"Vzz_1e21_V_per_m2": -0.96, "asymmetry": 0.99, "isotope": "17O", "quadrupole_coupling_size_MHz": 0.595, "highest_NQR_line_MHz": 0.158}, "O2": {"Vzz_1e21_V_per_m2": 1.67, "asymmetry": 0.94, "Vzz_axis": "at 32° to its shortest bond (to Ta)", "isotope": "17O", "quadrupole_coupling_size_MHz": 1.03, "highest_NQR_line_MHz": 0.275}}}, "structure": {"cell": {"a": 5.111, "b": 5.439, "c": 5.303, "beta": 96.5}, "sites": [["Dy", "2e", 0, 0.2351, 0.25], ["Ta", "2f", 0.5, 0.6958, 0.25], ["O", "4g", 0.2512, 0.0822, 0.599], ["O", "4g", 0.2673, 0.438, 0.9904]], "relaxed_in": "r²SCAN", "starting_structure": "a calculated one from the Materials Project"}, "ground_state": {"method": "r²SCAN", "program": "our DFT code", "energy_above_hull_meV_per_atom": 0, "magnetic_order_without_4f_moments": "none"}, "notes_on_the_results": {"notes": ["In 10²¹ V/m², Vzz comes out as −8.51 (asymmetry 0.37) at Dy. That isn't given as a value, since the 4f electrons are frozen as a round shell, which leaves out their own gradient.", "By Löwdin's projections, O1's p orbital along the axis of Vzz holds 1.67 electrons, and the two across it 1.63 each on average; O2's p orbital along the axis of Vzz holds 1.64 electrons, and the two across it 1.68 each on average. These counts move charge from anions to cations, so they compare only between sites with like neighbours, and to about 0.03 electron. In our tests an imbalance of under 0.2 electron followed the gradient poorly.", "Where the asymmetry is near 1, Vzz's sign and axis say little."]}, "run_times": {"this_property": ["Our DFT code, r²SCAN single point with electric field gradients (12 atoms, 280 k-points): 13 s on 4 vCPUs (AMD EPYC).", "Our DFT code, r²SCAN single point (12 atoms, 280 k-points): 22 s on 4 vCPUs (AMD EPYC).", "Together these used 2.3 vCPU-minutes."]}}